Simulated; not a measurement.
{"formula": "Ni14CuGa", "space_group": "Amm2", "property": "plasma frequency and Fermi velocity", "method": {"name": "r²SCAN", "program": "The DFT code and BoltzTraP2 26.3.1", "known_error": "In our tests on 28 metals, its plasma frequencies missed the measured ones by 13% in the median and were mostly too high, most of all in the magnets Fe and FeSn, at 1.7 and 2.6 times the measured."}, "notes": ["BoltzTraP2 interpolated the bands from 3726 irreducible k-points. The sums over the Fermi surface are at 300 K, without spin–orbit coupling. The plasma frequency is Drude's, unscreened. All electrons are taken to have one mean free path λ, which isn't calculated. Correlations that make electrons heavier are left out.", "These are the figures of the magnetic order that is given, and can change much with that order.", "The remaining notes are on the crystal's structure and ground state.", "r²SCAN can give a metal moments that are too large, or that the real one lacks, and can choose the wrong order."], "values": {"plasma_frequency_eV": 4.88, "rms_fermi_velocity_1e5_m_per_s": 3.02, "resistivity_times_mean_free_path_1e-16_ohm_m2": 8.42, "lowest_plasma_frequency_eV": 4.59, "highest_plasma_frequency_eV": 5.08, "resistivity_times_mean_free_path_along_best_axis_1e-16_ohm_m2": 7.0, "resistivity_times_mean_free_path_along_worst_axis_1e-16_ohm_m2": 10.1, "spin_polarisation_of_current_percent": 52}, "structure": {"cell": {"a": 8.111, "b": 4.949, "c": 8.552}, "sites": [["Ni", "2a", 0, 0, 0], ["Ni", "2a", 0, 0, 0.5001], ["Ni", "4c", 0.248, 0, 0.1662], ["Ni", "4c", 0.2486, 0, 0.666], ["Ni", "4d", 0, 0.2499, 0.7494], ["Ni", "4e", 0.5, 0.249, 0.0829], ["Ni", "8f", 0.247, 0.2498, 0.4171], ["Cu", "2b", 0.5, 0, 0.3336], ["Ga", "2b", 0.5, 0, 0.8336]], "relaxed_in": "r²SCAN", "starting_structure": "a calculated one from the Alexandria database"}, "ground_state": {"method": "r²SCAN", "program": "dft", "energy_above_hull_meV_per_atom": 39, "magnetic_order": "ferromagnetic"}, "notes_on_the_results": {"notes": ["The plasma frequency is 5.08 eV along b, 4.97 along c and 4.59 along a, with a root mean square of 4.88.", "The resistivity times λ is 7.00 × 10⁻¹⁶ Ω m² along b, 8.74 along c and 10.1 along a, with a harmonic mean of 8.42.", "The mean plasma frequency is 4.26 eV for the majority spin and 2.38 eV for the minority spin, which add in squares. In these sums the two spins have 0.18 and 0.90 states per eV and atom, with root-mean-square velocities of 6.53 and 1.61 × 10⁵ m/s. With one relaxation time, the current's spin polarisation is 52%, in favour of the majority spin."]}, "run_times": {"this_property": ["r²SCAN single point with band energies, 33 runs (16 atoms, 1,296 k-points, spin-polarised): from 1.7 min (bands at 160 k-points) to 7.1 min (bands at 230 k-points) on 16 vCPUs, summing to 2.2 h.", "BoltzTraP2, band interpolation and Boltzmann transport, 4 runs (16 atoms): from 17 s (28 bands, 93 irreducible k-points) to 34 s (29 bands, 1,379 irreducible k-points) on 4 vCPUs (AMD EPYC), summing to 86 s.", "BoltzTraP2, band interpolation and Boltzmann transport (16 atoms, 29 bands, 3,726 irreducible k-points): 75 s on 32 vCPUs (Intel Xeon).", "Together these used 35 vCPU-hours."]}}